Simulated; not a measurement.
{"formula": "W7MoSe16", "space_group": "P-6m2", "property": "point defect", "of": {"defect": "interstitial Se"}, "method": {"name": "HSE06 supercell at one k-point, with the atoms held where r²SCAN+rVV10 left them after a search in PBEsol, and corrected for its size", "program": "VASP 6.6.1, with our DFT code for the band gap and the permittivities, and pydefect 0.10.1 for the correction", "known_error": "This sort of defect wasn't checked systematically, but donors' levels deeper than 0.1 eV were 0.3 eV from measured ones on average, and anion vacancies' 0.5 eV."}, "notes": ["Charges from 0 to −2 were calculated, in a supercell of 72 atoms whose images lie 11.4 Å apart. There, at one mean-value k-point, away from Γ, VASP relaxed ten defect structures with PBEsol, and then, with r²SCAN+rVV10, the best at each charge that the defect held. A relaxation stops, often at its first step in the second functional, once it is predicted to gain under 4 meV more in the first or 8 meV in the second, and that gain is counted. One that runs out of steps may have up to 50 meV left. The size correction (after Kumagai and Oba) uses a static permittivity of 6.4 to 14.8 by axis.", "Only its likeliest places were calculated, so a lower one may have been missed. Only the nearest neighbours are listed, so longer bonds may be left out."], "caution": "The crystal's structure or ground state is in some doubt; see the notes after the results.", "values": {"host_band_gap_eV": 1.48, "stable_charges": [0, -2], "further_charges_may_be_stable": true, "transition_levels": [{"charges": "0/-2", "above_valence_band_eV": 1.45, "below_conduction_band_eV": 0.04}]}, "structure": {"cell": {"a": 6.602, "c": 13.143}, "sites": [["W", "1a", 0, 0, 0], ["W", "3j", 0.5, 0.5, 0], ["W", "3k", 0.8327, 0.1673, 0.5], ["Mo", "1d", "1/3", "2/3", 0.5], ["Se", "2g", 0, 0, 0.3737], ["Se", "2h", "1/3", "2/3", 0.1267], ["Se", "6n", 0.5001, 0.4999, 0.3734], ["Se", "6n", 0.8333, 0.1667, 0.1267]], "relaxed_in": "r²SCAN+rVV10", "starting_structure": "an ordered model of a disordered alloy, made by putting other elements into a structure from the Materials Project or the Crystallography Open Database and relaxing it with the learned potential PET-OMat"}, "ground_state": {"method": "r²SCAN+rVV10", "program": "our DFT code", "energy_above_hull_meV_per_atom": 0, "magnetic_order": "none"}, "notes_on_the_results": {"notes": ["VASP then ran HSE06 on four of the defect's structures and on the perfect cell, with the atoms held. Those are the states that were stable in r²SCAN or might become so, and the hybrid hasn't tested any other charge. The valence-band top is the perfect cell's highest level, moved by r²SCAN's step from its k-point to the true top, and the gap of 1.5 eV is HSE06's by our DFT code. These values leave out spin–orbit coupling, which narrows the ground state's gap by 0.07 eV.", "As the Fermi level rises through the gap, the defect's charge goes from 0 to −2. (0/−2) lies 1.45 eV above the valence-band top and 0.04 eV below the conduction-band bottom. It takes more than one electron at once (negative U), and there the charge −1 lies 0.14 eV higher. No positive state was found to be stable in the gap.", "Counting from the valence-band top, the study from r²SCAN+rVV10's energies, in the same gap, has (0/−2) at 1.28 eV.", "At a charge of −2, it has 6 Se at 2.65 to 2.70 Å. At a charge of 0, it has 2 Se at 2.32 Å.", "At a charge of 0 at least one starting structure didn't settle, or rearranged the whole cell, and is left out. No run was made at a positive charge, since the search stops where PBEsol shows no level of the defect's own for more holes, so such a state isn't ruled out. That near the conduction-band bottom, and at so high a charge, (0/−2) may not lie in the gap at all, given the error of the correction for the cell's size.", "The remaining notes are on the crystal's structure and ground state.", "At its size, the gap in r²SCAN+rVV10 is typically 20 to 40% too narrow, by our tests, and can be under half the real one."]}, "run_times": {"this_property": ["Our DFT code, r²SCAN single point, 2 runs (24 atoms): 18 s (32 k-points) and 41 s (108 k-points) on 4 vCPUs (AMD EPYC 9R45).", "Our DFT code, r²SCAN single point with band energies (24 atoms, 32 k-points, bands at 40 k-points): 27 s on 16 vCPUs (AMD EPYC).", "Our DFT code, r²SCAN single point with band energies, 3 runs (24 atoms): from 33 s (32 k-points, bands at 8 k-points) to 36 s (75 k-points, bands at 4 k-points) on 4 vCPUs (AMD EPYC), summing to 1.7 min.", "Our DFT code, HSE06 single point with band energies (24 atoms, 32 k-points, bands at 2 k-points): 2.4 min on 32 vCPUs (AMD EPYC).", "Our DFT code, r²SCAN DFPT Γ-point phonons, permittivity and Born charges with their ground state (24 atoms, 75 k-points, further k-points of its own for the field's response): 4.9 min on 16 vCPUs (AMD EPYC).", "pydefect, finite-size charge corrections, 18 runs: 2 to 5 s each on 4 vCPUs (AMD EPYC), summing to 52 s.", "Its runs, timed or not, include those on the perfect crystal, and the semilocal search for the defect's structures."]}}